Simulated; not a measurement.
{"subject": "Si₃Ge with Sn on 3.12% of the Ge sites (3.8×10²⁰ cm⁻³)", "series": ["Dopants on 3.12% of the Ge sites of Si₃Ge (3.8×10²⁰ cm⁻³)", "Sn on Ge in Si₃Ge"], "host": {"name": "Si₃Ge", "space_group": "P-4m2", "conventional_vectors_ang": {"a": [0.0, -3.886, 0.0], "b": [3.886, 0.0, 0.0], "c": [0.0, 0.0, 5.493]}, "about": "Its lattice was relaxed beforehand in our DFT code, with r²SCAN. It's an ordered model of an alloy whose real crystals are usually disordered.", "conduction_edge_at": "M", "valence_edge_at": "Γ"}, "cell": {"about": "One neutral dopant in a periodic cell with the undoped lattice, so the dopants form an ordered array, all of them substitutional, with no pairs, clusters or compensating defects. It doesn't show whether so much can be dissolved, or how much of it would be active in a real sample. In particular, one neutral dopant can't form a negative DX centre by taking another's electron.", "formula": "Ge31Si96Sn", "nearest_dopants_apart_ang": 15.5, "vectors_ang": [[7.771, 7.771, 10.985], [7.771, -7.771, -10.985], [-7.771, 7.771, -10.985]]}, "structure": {"method": "r²SCAN in VASP 6.6.1 (our patched build), on a k-mesh of 3×3×3, through Γ, with our own optimiser. PBEsol first relaxed 6 starts with no symmetry in a cell of 64 atoms: the dopant on its site, with its neighbours moved out or in, with a bond broken in either of two ways, and shaken. r²SCAN then relaxed the lowest few there, each with the symmetry that it nearly had, and the best once more with no symmetry and a bond stretched. The lowest, and up to three others that might be lower at this concentration, were then relaxed in this cell. A form with less symmetry is taken only if it's lower by about 0.03 eV. In r²SCAN, a dopant whose valence differs from the replaced atom's began with a moment, and unless one is given lost it, or was lower without it. A hybrid's own relaxation, which wasn't run, might trap a carrier that this leaves free.", "site": "Ge site, beside 4 Si", "point_group": "-42m", "keeps_the_site's_symmetry": true, "dopant's_move_ang": 0.0, "bonds_ang": ["Si 2.527", "Si 2.527", "Si 2.527", "Si 2.527"], "the_replaced_atom's_bonds_ang": ["Si 2.396", "Si 2.396", "Si 2.396", "Si 2.396"], "atoms_near_the_dopant_ang": ["Sn 0.000 0.000 0.000", "Si 0.000 2.047 1.481", "Si 2.047 0.000 -1.481", "Si -2.047 0.000 -1.481", "Si 0.000 -2.047 1.481", "Ge 0.000 3.915 0.002", "Ge 3.915 0.000 -0.002", "Ge 0.000 -3.915 0.002", "Ge -3.915 0.000 -0.002", "Si 1.957 1.959 2.770", "Si 1.959 1.957 -2.770", "Si -1.959 -1.957 -2.770", "Si -1.957 -1.959 2.770", "Si -1.959 1.957 -2.770", "Si 1.957 -1.959 2.770", "Si 1.959 -1.957 -2.770", "Si -1.957 1.959 2.770"]}, "lattice_strain": {"method": "r²SCAN in VASP 6.6.1 (our patched build): the doped cell's stress, less the undoped cell's and corrected for the plane waves' cutoff and the forces left on its atoms, over the host's stiffness. This is the strain that would free the cell, to first order, averaged over the dopant's orientations. It includes the free carriers' own effect. The bands below are at the undoped lattice, and the gap's further change is the undoped host's under this strain, in r²SCAN.", "known_error": "Against measured lattices, for 17 dopants in Si, Ge, diamond, GaAs, GaSb and two oxides, the median error in the strain over the dopants' density was 0.25 Å³, or 9%, with every sign right, which passed our check. In those oxides, Nb's in SrTiO₃ was 1% too large, and Sn's in In₂O₃ 37% too small. It has no layered host.", "mean_linear_strain_percent": 0.126, "by_axis_percent": {"across c": 0.124, "along c": 0.132}, "linear_strain_over_the_dopants'_density_ang3": 3.36, "gap's_further_change_eV": 0.007}, "bands": {"method": "Each method is a self-consistent run in VASP 6.6.1 (our patched build) on the structure above, with a Gaussian smearing of 0.08 eV and no spin–orbit coupling. Our own script unfolds its orbitals by projecting them on the host's Bloch states. A doped cell's band edge is where most of the weight of the host's edge state has gone, so the dopant's own states may lie in the gap beyond it. Where the dopant splits degenerate states, an edge or valley is the mean of those that fold onto one k-point of the cell. Changes are from the same cell with no dopant, and an edge's own shift is against the mean potential at the cores of the host's atoms beyond the dopant's neighbours. A share on an atom is that of the weight within all the atoms' spheres. Carriers count as free where over half of their orbital (or 35%, if that gives a whole number of them) lies on the host's few states nearest the edge, or nearly all on its nearest dozen, and the edge itself holds some. Two filled orbitals that share one such state evenly count as one. The plane waves reach 330 eV, with the PAW files Ge_GW, Si_GW and Sn_d. The array folds host states near the conduction edge onto each other, and the dopant's self-consistent potential mixes them. The scattering potential is the root-mean-square matrix element between those that first become nearly level, about 0.21 eV from the edge and 0.57 Å⁻¹ apart, times the cell's volume. Where a second band is nearly level at the same wavevector, the mean includes the element with it too, which may be zero by symmetry. In the Born approximation the rate of scattering between them goes as its square. It isn't a mobility, and says nothing of scattering between other states. It's left out where the dopant mixes them strongly with further levels.", "known_error": "For 11 isovalent dopants in tetrahedral hosts and In₂O₃, HSE06's change of gap, with the lattice free, always had the measured sign, and a median error of 0.02 eV, or 18% (15 to 34% in the meta-GGAs). It missed our check on the differences between one host's dopants. In our tests on F in ZnO and Al in Si, a cutoff of 620 eV with finer grids moved the meta-GGAs' change of gap, Fermi level and mass by at most 1%. For Al in 54 atoms of Si, a finer k-mesh moved HSE06's by 3%, 1% and under 1%. The array's shape matters. For 147 dopants in two shapes of cell, scaled to one concentration, r²SCAN's change of gap differed by a median of 0.012 eV (28% of it), and for one in ten by over 0.04 eV, or more than its own size.", "HSE06, a screened hybrid": {"k_mesh": "2×2×2, shifted off Γ", "spin": "It was run without spin.", "outcome": "It gives no free carriers.", "undoped_gap_eV": 0.905, "gap_change_eV": -0.021, "conduction_edge": {"shift_eV": -0.005, "weight_kept_percent": 100, "on_the_dopant_percent": 1.5}, "valence_edge": {"shift_eV": 0.016, "weight_kept_percent": 99, "on_the_dopant_percent": 2.1}, "gap_between_the_cell's_filled_and_empty_bands_at_the_k_points_run_eV": 0.885, "next_valleys": [{"band": "conduction", "at": "0.33 of the way from Γ to Z", "from_the_edge_when_undoped_eV": 0.18, "change_eV": 0.005}], "conduction_band_at_the_level_that_one_electron_for_each_dopant_would_reach": {"slope_over_the_undoped_band's": 1.0, "at_each_pair_of_k_points": [1.0, 1.0], "with_only_the_seven_nearest_put_down_to_the_array": 1.0, "with_the_array's_own_slowing": 1.0, "weight_kept_percent": 100, "on_the_dopant_percent": 1.4, "mostly_in_its_shell": "s", "on_the_replaced_atom_when_undoped_percent": 1.3}, "scattering_potential_for_electrons_eV_ang3": 3.0}, "r²SCAN, a meta-GGA": {"k_mesh": "4×4×4, shifted off Γ", "spin": "It was run without spin.", "outcome": "It gives no free carriers.", "undoped_gap_eV": 0.553, "gap_change_eV": -0.02, "conduction_edge": {"shift_eV": -0.004, "weight_kept_percent": 100, "on_the_dopant_percent": 1.4}, "valence_edge": {"shift_eV": 0.016, "weight_kept_percent": 99, "on_the_dopant_percent": 2.1}, "gap_between_the_cell's_filled_and_empty_bands_at_the_k_points_run_eV": 0.533, "next_valleys": [{"band": "conduction", "at": "0.33 of the way from Γ to Z", "from_the_edge_when_undoped_eV": 0.189, "change_eV": 0.005}], "conduction_band_at_the_level_that_one_electron_for_each_dopant_would_reach": {"slope_over_the_undoped_band's": 1.0, "at_each_pair_of_k_points": [1.0, 1.0], "with_only_the_seven_nearest_put_down_to_the_array": 1.0, "with_the_array's_own_slowing": 1.0, "weight_kept_percent": 99, "on_the_dopant_percent": 1.3, "mostly_in_its_shell": "s", "on_the_replaced_atom_when_undoped_percent": 1.3}, "scattering_potential_for_electrons_eV_ang3": 2.0}, "TASK, a meta-GGA made for band gaps": {"k_mesh": "4×4×4, shifted off Γ", "spin": "It was run without spin.", "outcome": "It gives no free carriers.", "undoped_gap_eV": 0.757, "gap_change_eV": -0.024, "conduction_edge": {"shift_eV": -0.006, "weight_kept_percent": 100, "on_the_dopant_percent": 1.4}, "valence_edge": {"shift_eV": 0.017, "weight_kept_percent": 99, "on_the_dopant_percent": 2.1}, "gap_between_the_cell's_filled_and_empty_bands_at_the_k_points_run_eV": 0.733, "next_valleys": [{"band": "conduction", "at": "0.33 of the way from Γ to Z", "from_the_edge_when_undoped_eV": 0.254, "change_eV": 0.006}], "conduction_band_at_the_level_that_one_electron_for_each_dopant_would_reach": {"slope_over_the_undoped_band's": 1.0, "at_each_pair_of_k_points": [1.0, 1.0], "with_only_the_seven_nearest_put_down_to_the_array": 1.0, "with_the_array's_own_slowing": 1.0, "weight_kept_percent": 100, "on_the_dopant_percent": 1.3, "mostly_in_its_shell": "s", "on_the_replaced_atom_when_undoped_percent": 1.3}}, "LAK, a meta-GGA made for gaps and bonding": {"k_mesh": "4×4×4, shifted off Γ", "spin": "It was run without spin.", "outcome": "It gives no free carriers.", "undoped_gap_eV": 0.928, "gap_change_eV": -0.022, "conduction_edge": {"shift_eV": -0.004, "weight_kept_percent": 99, "on_the_dopant_percent": 1.3}, "valence_edge": {"shift_eV": 0.018, "weight_kept_percent": 99, "on_the_dopant_percent": 2.3}, "gap_between_the_cell's_filled_and_empty_bands_at_the_k_points_run_eV": 0.907, "next_valleys": [{"band": "conduction", "at": "0.33 of the way from Γ to Z", "from_the_edge_when_undoped_eV": 0.156, "change_eV": 0.004}], "conduction_band_at_the_level_that_one_electron_for_each_dopant_would_reach": {"slope_over_the_undoped_band's": 1.0, "at_each_pair_of_k_points": [1.0, 1.0], "with_only_the_seven_nearest_put_down_to_the_array": 1.0, "with_the_array's_own_slowing": 1.0, "weight_kept_percent": 100, "on_the_dopant_percent": 1.3, "mostly_in_its_shell": "s", "on_the_replaced_atom_when_undoped_percent": 1.3}, "scattering_potential_for_electrons_eV_ang3": 2.0}, "agreement": "The methods agree on the number of free carriers. At the undoped lattice the gap narrows in HSE06, r²SCAN, TASK and LAK."}, "run_times": ["PBEsol relaxation of a doped cell in VASP, 6 runs (64 atoms): 159 to 414 s each on 8 vCPUs (AMD EPYC).", "r²SCAN relaxation of a doped cell in VASP (64 atoms): 389 s on 16 vCPUs (AMD EPYC).", "r²SCAN relaxation of a doped cell in VASP, 2 runs (64 to 128 atoms): 833 to 1,035 s each on 32 vCPUs (AMD EPYC).", "r²SCAN stress of the doped cell in VASP (128 atoms): 2,512 s on 32 vCPUs (AMD EPYC).", "r²SCAN stress of the undoped cell in VASP (128 atoms): 2,917 s on 32 vCPUs (AMD EPYC).", "r²SCAN bands of the doped cell in VASP (128 atoms): 1,108 s on 32 vCPUs (AMD EPYC).", "r²SCAN bands of the undoped cell in VASP (128 atoms): 1,447 s on 32 vCPUs (AMD EPYC).", "TASK bands of the doped cell in VASP (128 atoms): 840 s on 32 vCPUs (AMD EPYC).", "TASK bands of the undoped cell in VASP (128 atoms): 2,123 s on 32 vCPUs (AMD EPYC).", "LAK bands of the doped cell in VASP (128 atoms): 1,875 s on 32 vCPUs (Intel Xeon).", "LAK bands of the undoped cell in VASP (128 atoms): 1,514 s on 32 vCPUs (AMD EPYC).", "HSE06 bands of the doped cell in VASP (128 atoms): 11,120 s on 32 vCPUs (AMD EPYC).", "HSE06 bands of the undoped cell in VASP (128 atoms): 10,335 s on 32 vCPUs (AMD EPYC)."]}